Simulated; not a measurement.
{"formula": "NaInI4", "space_group": "P2_1/c", "property": "surface energy and band edges", "of": {"face": "(0 0 1)", "termination": "I, with I at 0.35 Å and Na at 1.15 Å beneath it as cut"}, "method": {"name": "r²SCAN+rVV10 on a slab, with HSE06 for the band edges that are marked so", "program": "dft", "known_error": "In our tests on ten faces, ionisation energies were on average 0.4 eV off in HSE06 and 0.8 in r²SCAN, and up to 1.1 and 1.7 too low (MgO), and seven faces' affinities 0.3 and 0.4 eV off on average, and up to 0.9 and 1.2; the surface energy is untested."}, "notes": ["The cut breaks 3.1 Na–I (3.21 Å) bonds per nm², for the two new faces together.", "The slab is bare and stoichiometric. A learned potential (PET-OMat) chose its cut and starting positions, from which r²SCAN+rVV10 relaxed it, with its middle held. A reconstruction may have been missed.", "The remaining notes are on the crystal's structure and ground state.", "The gap of a halide in r²SCAN+rVV10 is typically 25 to 35% too narrow, by our tests.", "With spin–orbit coupling a gap in r²SCAN+rVV10 is usually too narrow, so it needn't be nearer the real one than the gap without."], "caution": "The crystal's structure or ground state is in some doubt; see the notes after the results.", "values": {"surface_energy_J_per_m2": 0.13, "ionisation_energy_eV": 6.49, "electron_affinity_eV": 3.79, "ionisation_energy_hse06_eV": 6.86, "electron_affinity_hse06_eV": 3.59, "gap_at_face_eV": 2.71, "tensile_surface_stress_averaged_over_directions_N_per_m": 0.0, "outer_atoms_move_out_from_slab_middle_A": {"I": 0.08}}, "structure": {"cell": {"a": 8.474, "b": 7.546, "c": 15.389, "beta": 92.57}, "sites": [["Na", "4e", 0.1443, -0.001, 0.3718], ["In", "4e", 0.3021, 0.688, 0.0986], ["I", "4e", 0.0556, 0.6498, 0.6803], ["I", "4e", 0.1928, 0.1534, 0.5684], ["I", "4e", 0.3239, 0.6609, 0.4391], ["I", "4e", 0.4319, 0.2041, 0.2971]], "relaxed_in": "r²SCAN+rVV10", "starting_structure": "a measured one from the Crystallography Open Database", "slab": {"atoms": 48, "thickness_A": 30.7, "surface_cell": {"a": 7.55, "b": 8.47, "gamma": 90.0}}}, "ground_state": {"method": "r²SCAN+rVV10", "program": "dft", "energy_above_hull_meV_per_atom": 0, "magnetic_order": "none"}, "notes_on_the_results": {"notes": ["The values leave out spin–orbit coupling, which takes the crystal's gap from 2.71 to 2.45 eV, and can move both band edges.", "The remaining notes are on the crystal's structure and ground state.", "The ground state's band edges weren't searched for again with spin–orbit coupling, so its gap with that may be too wide."]}, "run_times": {"this_property": ["The learned potential PET-OMat, first guess at the structure, which DFT may not use (24 atoms): 11 s on 4 vCPUs (AMD EPYC).", "The learned potential PET-OMat, screening and relaxations of candidate slabs, 3 runs (at most 128 atoms): from 71 s (1 face) to 9.2 min (14 faces) on 16 vCPUs (AMD EPYC), summing to 13 min.", "r²SCAN+rVV10 relaxation in a fixed cell, 6 runs (cell with vacuum): from 31 s (24 atoms, 6 k-points, 10 steps) to 5.4 min (120 atoms, 3 k-points, 15 steps) on 16 vCPUs, summing to 15 min.", "r²SCAN+rVV10 single point, 11 runs: from 7 s (24 atoms, 18 k-points) to 91 s (120 atoms, 3 k-points, cell with vacuum) on 16 vCPUs, summing to 5.8 min.", "r²SCAN+rVV10 single point (24 atoms, 4 k-points, cell with vacuum): 57 s on 4 vCPUs (Intel Xeon).", "r²SCAN+rVV10 single point with band energies, 4 runs: from 12 s (24 atoms, 12 k-points, bands at 1 k-point) to 6.9 min (120 atoms, 3 k-points, bands at 10 k-points, cell with vacuum) on 16 vCPUs, summing to 12 min.", "r²SCAN+rVV10 single point with band energies (24 atoms, 8 k-points, bands at 1 k-point): 31 s on 4 vCPUs (Intel Xeon).", "HSE06 single point with band energies (24 atoms, 8 k-points, bands at 1 k-point): 61 s on 32 vCPUs (Intel Xeon).", "HSE06 single point, 3 runs (cell with vacuum): from 76 s (24 atoms, 4 k-points) to 4.1 min (72 atoms, 2 k-points) on 16 vCPUs, summing to 9.2 min.", "Together these used 15 vCPU-hours.", "These runs were for 3 cuts of its faces together."]}}